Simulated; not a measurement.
{"formula": "Cr3CoRh4", "space_group": "I4/mmm", "property": "orbital make-up of the electronic states", "method": {"name": "r²SCAN, with Löwdin's projections of the states", "program": "our DFT code", "known_error": "In our tests on 61 crystals, our DFT code and VASP agreed within 0.05 eV on a centre and 1 point on a share nine times in ten, but another choice of orbitals often changes a share by 10 to 60% of itself, and typically moves a centre by 0.1 eV, or by 0.3 for an early metal's d and 0.7 for a metal's p."}, "notes": ["Our DFT code projects the states on free atoms' orbitals, made orthogonal by Löwdin's method, and our own script averages over energy, so counts and shares are approximate.", "A shell's centre is the mean energy of the middle 80% of its filled states, over all its element's atoms, and its marks are the means around their 10% and 90% points. Its count includes its share of the bonds, so a formally empty shell has one too.", "Energies are from the Fermi level, and states are counted down to −12 eV, or −17 for Cr 3d. A shell may have gaps between its marks, so its centre is a mean and needn't be a level. Weight in a distant band can pull a mark far out, and the centre too.", "Densities of states are of both spins, and are converged to about 5%, except beside narrow peaks and in dips. Those at the Fermi level are averaged over about 0.1 eV, so beside a steep edge they take in its tail.", "The rest of the states lies in shells that aren't named, such as most elements' outer s, or in no orbital, as between the atoms. Most metals' empty p shells aren't projected on, so their neighbours' counts and shares take in part of that weight.", "The remaining notes are on the crystal's structure and ground state.", "r²SCAN puts the magnetic metals Cr, Fe and Co too low in energy beside many of their compounds, so one that has been made can seem unstable, most of all where that element is among its competing phases.", "r²SCAN can give a metal moments that are too large, or that the real one lacks, and can choose the wrong order.", "r²SCAN's large moments on Cr made several metals' volumes over 5% too large in our tests."], "structure": {"cell": {"a": 3.817, "c": 14.565}, "sites": [["Cr", "2a", 0, 0, 0], ["Cr", "4e", 0, 0, 0.2506], ["Co", "2b", 0, 0, 0.5], ["Rh", "8g", 0, 0.5, 0.1217]], "relaxed_in": "r²SCAN", "starting_structure": "a calculated one from the Alexandria database"}, "values": {"filled_shells": {"Cr 3d": {"electrons_per_atom": 4.9, "centre_eV": -2.07, "lower_mark_eV": -4.5, "upper_mark_eV": -0.5}, "Co 3d": {"electrons_per_atom": 7.6, "centre_eV": -3.13, "lower_mark_eV": -4.9, "upper_mark_eV": -0.8}, "Rh 4d": {"electrons_per_atom": 8.3, "centre_eV": -2.93, "lower_mark_eV": -4.9, "upper_mark_eV": -0.8}}, "states_at_the_fermi_level_per_eV_per_atom": 0.83, "mean_states_per_eV_per_atom_in_ranges_from_the_fermi_level": {"−1.5 to 0 eV": 1.35, "−0.3 to 0 eV": 1.01, "0 to 0.3 eV": 0.74, "0 to 1.5 eV": 0.81}, "shares_at_the_fermi_level_percent": {"Rh 4d": 40, "Cr 3d": 36, "Co 3d": 10, "the rest": 14}, "states_at_the_fermi_level_per_eV_per_atom_of_its_element": {"Cr 3d": 0.79, "Co 3d": 0.69, "Rh 4d": 0.66}}, "ground_state": {"method": "r²SCAN", "program": "our DFT code", "energy_above_hull_meV_per_atom": 24, "magnetic_order": "antiferromagnetic"}, "notes_on_the_results": {"notes": ["Within 1.5 eV of the Fermi level the density of states, per eV and atom and averaged over about 0.1 eV, is highest (1.73) at the lower end of that range. Within 1.5 eV of the Fermi level it is lowest (0.27) at the upper end of that range."]}, "run_times": {"this_property": ["Our DFT code, r²SCAN single point with density of states (16 atoms, 243 k-points, 1,445-point k-mesh for the density of states, spin-polarised): 60 s on 16 vCPUs (AMD EPYC)."]}}